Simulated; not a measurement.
{"material": "amorphous SiO₂/largely crystalline HfO₂ with an oxide layer of 75% Mo and 25% Ti", "family": "dipole layers between amorphous silica and largely crystalline hafnia", "design": {"dopant": "Mo", "codopant": "Ti", "share": 25}, "added_cations_1e14_per_cm2": {"Mo": 5.44, "Ti": 1.81}, "method": "Learned potentials made this structure. NEP89 quenched the two films, and PET-MAD relaxed them, and then, with every mass set to 25 u, melted the middle of the stack at 5000 K, held it at 3200 K for 4.5 ps, cooled it to 1400 K in 9 ps and then to 100 K, and relaxed it. r²SCAN at 500 eV (PAW, Γ point, dipole correction) then relaxed it for up to 12 steps, towards 0.12 eV/Å. Atoms tagged 0 stayed where the potentials put them, and those tagged 2 moved as one body. The undoped stacks' and crystalline oxides' values were calculated beforehand in the DFT code, with the same PAW files. A threshold shift is the vacuum step of a blank, which is the same stack with a layer of HfO₂, less this stack's.", "check_against_measurements": "This method missed its check: for six elements, differences between mean shifts were 0.32 V off, where 0.25 was allowed and predicting no change gives 0.44. That supports a large change's direction, and not its size. The other quantities are unchecked. No measured shift was compared for Mo. Measured with Ti alone, in other stacks: about +0.25 V for 1 nm of its oxide (Maeng et al., Applied Physics Letters 96, 082905, 2010).", "limits": "There is no silicon channel, gate metal or fixed charge, and the layer was put at the interface by hand. The potentials have no explicit long-range electrostatics. PET-MAD's energies favour large dipoles more than r²SCAN's do, so it probably exaggerates differences between layers. The slab's free faces can set its gap. The melt's height is fixed by an assumed volume for each oxide, which the added thickness mostly repeats.", "note": "This is one small glass. Its step scatters from glass to glass by 0.6 to 1.2 V, depending on the layer, so only the mean of many is a prediction. A state's shares are as the DFT code divides it among the atoms, and another division would give other shares.", "zero_of_the_shifts": "The blank only adds HfO₂ to HfO₂, which should shift nothing, yet its vacuum step lies 0.26 ± 0.05 V from that of the stack with no layer, for an unknown cause. So the zero of these shifts is unsure by about that much, and those from the blank were mostly more negative than the measured ones.", "threshold_shift_of_all_cells_V": {"mean": -0.298, "standard_error": 0.073, "cells": 119, "mean_from_the_stack_with_no_layer": -0.015}, "r2SCAN": {"vacuum_step_hafnia_less_silica_eV": -2.298, "slab_gap_eV": 2.425, "highest_filled_state_shares": {"O": 0.96, "Si": 0.03, "Hf": 0.0, "Mo": 0.0, "Ti": 0.0}, "lowest_empty_state_shares": {"O": 0.38, "Si": 0.0, "Hf": 0.04, "Mo": 0.58, "Ti": 0.0}, "threshold_shift_V": 0.374, "largest_force_left_eV_per_angstrom": 0.044, "dopants": {"Mo": {"effective_coordination_number": 4.13, "oxygen_bond_angstrom": 1.799, "share_of_its_oxygens_on_Si": 0.0, "share_of_its_oxygens_on_Hf": 0.65}, "Ti": {"effective_coordination_number": 4.11, "oxygen_bond_angstrom": 1.854, "share_of_its_oxygens_on_Si": 0.12, "share_of_its_oxygens_on_Hf": 0.38}}, "Si_O_Si_bridges": 47, "oxygens_on_one_Si": 2, "O_O_bonds": 0}, "structure_from_the_learned_potentials": {"cell_angstrom": [10.5, 10.5, 30.0], "elements": "O O O O O Si O Si O O O O Si O Si O Si O Si O O O O Si O Si Si Si O Si O O O Si O Si Si O Si Si O O Si O O Si O Si O O O O O O O Si Si O O O O Si O O O O O O Si O O Si O O O O Hf O Hf Hf Hf Hf O O O O O O O Hf O O O O O O Hf O Hf Hf O O O O O O Hf O O O O Hf O Hf O O O Hf O Hf O O O O Hf O O O O O Hf Hf Hf O O Hf Hf O O Hf O Hf Hf Hf O O Mo Ti Mo O O O O Mo O O O O Mo O O Mo O O O O O O O O Ti O Mo O", "tags": "111010001010100110011111111010010001111111010010001100111010000001000010112111222221212221211121221211112122112121212222221122122212111112112112111111111111111111111111111111", "positions_angstrom": [[4.303, 1.77, 10.064], [2.258, 7.683, 9.595], [6.292, 5.46, 11.333], [7.817, 4.798, 7.811], [0.271, 4.081, 11.85], [1.522, 1.25, 6.061], [5.402, 3.393, 7.554], [4.64, 0.647, 6.192], [8.345, 10.082, 10.896], [2.52, 8.545, 5.241], [4.24, 4.857, 9.546], [1.077, 5.396, 6.541], [4.32, 0.34, 9.279], [9.558, 6.74, 7.772], [8.636, 4.002, 6.655], [9.566, 0.877, 9.06], [4.013, 8.51, 11.509], [3.071, 0.876, 5.947], [10.462, 2.067, 8.414], [6.656, 0.069, 12.765], [2.413, 8.736, 11.807], [7.726, 6.798, 9.682], [4.7, 9.517, 10.304], [10.109, 5.438, 11.262], [10.338, 1.315, 11.504], [1.279, 8.108, 10.843], [5.123, 0.084, 13.267], [1.106, 8.886, 5.958], [8.747, 5.897, 12.012], [4.436, 5.568, 5.559], [0.708, 10.421, 5.498], [0.687, 2.876, 9.599], [4.964, 9.688, 5.558], [10.241, 6.297, 6.353], [1.336, 2.779, 5.455], [7.759, 9.508, 12.28], [4.708, 5.328, 11.038], [8.916, 9.559, 13.42], [3.821, 2.398, 11.52], [9.795, 0.134, 10.494], [4.227, 6.884, 11.316], [9.657, 5.08, 9.741], [2.011, 4.146, 6.087], [0.252, 9.308, 10.47], [1.316, 8.785, 7.585], [4.153, 4.334, 8.039], [2.222, 2.338, 11.669], [5.995, 3.208, 6.03], [0.04, 7.7, 5.575], [4.352, 5.691, 7.18], [0.596, 6.732, 11.333], [2.117, 1.601, 17.674], [7.597, 3.036, 5.924], [9.241, 5.176, 5.686], [2.821, 10.311, 8.971], [0.728, 2.656, 11.197], [7.459, 6.578, 11.288], [9.753, 3.099, 7.396], [7.168, 8.005, 12.0], [5.626, 4.54, 5.165], [3.855, 8.33, 7.479], [4.02, 8.399, 5.85], [4.667, 7.1, 5.114], [5.421, 1.825, 5.426], [1.115, 1.322, 7.606], [4.6, 9.102, 12.885], [2.792, 3.655, 7.441], [5.012, 0.698, 7.776], [2.661, 8.774, 8.502], [3.067, 4.83, 5.045], [4.256, 3.948, 11.82], [8.626, 5.834, 8.741], [9.387, 1.267, 17.97], [5.662, 5.492, 21.289], [2.24, 1.998, 24.953], [5.984, 8.193, 16.381], [3.962, 9.36, 20.859], [4.343, 3.017, 16.265], [7.49, 8.396, 24.526], [2.239, 5.81, 23.431], [0.49, 8.397, 24.529], [0.49, 3.145, 24.528], [7.49, 6.923, 23.138], [7.427, 7.619, 18.345], [0.489, 9.647, 22.944], [0.857, 9.499, 18.619], [0.491, 1.674, 23.139], [5.741, 7.251, 24.952], [0.49, 4.397, 22.946], [0.4, 9.736, 20.734], [9.238, 9.69, 24.9], [9.221, 8.289, 20.417], [2.128, 8.314, 20.823], [4.972, 0.332, 14.828], [9.239, 1.998, 24.952], [9.79, 3.588, 19.407], [3.991, 8.396, 24.53], [7.489, 1.673, 23.138], [5.791, 1.483, 19.492], [5.739, 5.809, 23.43], [0.671, 1.212, 19.867], [2.21, 0.24, 21.366], [7.702, 0.809, 15.577], [7.076, 10.3, 19.124], [2.24, 7.249, 24.955], [7.733, 2.322, 20.071], [5.739, 0.56, 23.428], [9.24, 7.249, 24.954], [5.796, 0.332, 21.322], [3.884, 8.344, 18.923], [3.988, 4.395, 22.947], [0.574, 4.537, 20.749], [7.489, 9.646, 22.943], [2.919, 3.783, 17.602], [3.988, 9.646, 22.945], [8.613, 8.585, 15.966], [2.237, 9.691, 24.903], [2.239, 0.56, 23.429], [0.49, 6.924, 23.139], [9.24, 0.561, 23.427], [5.74, 2.0, 24.953], [5.739, 4.441, 24.905], [4.988, 5.494, 14.04], [0.19, 0.084, 15.825], [7.49, 3.145, 24.529], [3.99, 1.673, 23.14], [5.573, 3.001, 20.942], [3.989, 6.922, 23.142], [7.488, 4.396, 22.945], [2.237, 4.44, 24.906], [7.236, 4.182, 20.905], [9.24, 5.81, 23.43], [8.918, 6.532, 19.343], [2.543, 2.82, 21.389], [7.596, 5.04, 19.196], [4.044, 4.335, 20.752], [5.731, 8.911, 18.237], [9.239, 4.439, 24.902], [8.79, 3.72, 16.747], [7.527, 9.482, 20.857], [5.74, 9.691, 24.902], [2.415, 6.973, 19.313], [5.854, 1.467, 16.128], [3.99, 3.145, 24.53], [5.798, 8.435, 20.498], [1.743, 7.166, 17.368], [4.994, 4.807, 15.58], [7.477, 7.246, 16.476], [8.606, 2.698, 18.393], [3.583, 5.347, 18.953], [9.224, 0.188, 21.34], [3.818, 0.51, 19.685], [9.426, 6.376, 17.312], [2.354, 1.757, 19.944], [0.512, 6.408, 14.923], [3.431, 5.338, 16.291], [2.32, 5.579, 21.231], [9.156, 3.461, 13.976], [8.136, 4.156, 15.109], [6.741, 2.447, 17.846], [4.418, 1.375, 12.593], [0.582, 6.069, 16.564], [1.691, 3.535, 19.292], [8.12, 5.918, 14.95], [9.186, 5.414, 21.253], [4.025, 2.814, 19.096], [6.232, 5.543, 16.604], [2.667, 9.651, 16.499], [1.071, 4.359, 16.8], [5.236, 0.311, 17.617], [8.955, 10.122, 15.155], [0.48, 6.125, 19.475], [1.389, 10.477, 17.175], [6.466, 3.364, 14.987]]}, "structure_after_r2SCAN": {"cell_angstrom": [10.5, 10.5, 30.0], "elements": "O O O O O Si O Si O O O O Si O Si O Si O Si O O O O Si O Si Si Si O Si O O O Si O Si Si O Si Si O O Si O O Si O Si O O O O O O O Si Si O O O O Si O O O O O O Si O O Si O O O O Hf O Hf Hf Hf Hf O O O O O O O Hf O O O O O O Hf O Hf Hf O O O O O O Hf O O O O Hf O Hf O O O Hf O Hf O O O O Hf O O O O O Hf Hf Hf O O Hf Hf O O Hf O Hf Hf Hf O O Mo Ti Mo O O O O Mo O O O O Mo O O Mo O O O O O O O O Ti O Mo O", "tags": "111010001010100110011111111010010001111111010010001100111010000001000010112111222221212221211121221211112122112121212222221122122212111112112112111111111111111111111111111111", "positions_angstrom": [[4.413, 1.667, 10.161], [2.287, 7.664, 9.587], [6.34, 5.44, 11.36], [7.817, 4.798, 7.811], [0.305, 4.057, 11.855], [1.522, 1.25, 6.061], [5.402, 3.393, 7.554], [4.64, 0.647, 6.192], [8.48, 10.088, 11.126], [2.52, 8.545, 5.241], [4.256, 4.815, 9.563], [1.077, 5.396, 6.541], [4.362, 0.293, 9.285], [9.558, 6.74, 7.772], [8.636, 4.002, 6.655], [9.583, 0.885, 9.13], [4.065, 8.461, 11.496], [3.071, 0.876, 5.947], [10.462, 2.067, 8.414], [6.762, -0.009, 12.975], [2.467, 8.68, 11.818], [7.745, 6.793, 9.706], [4.738, 9.434, 10.268], [10.143, 5.413, 11.254], [10.472, 1.296, 11.541], [1.324, 8.082, 10.844], [5.192, 0.007, 13.37], [1.106, 8.886, 5.958], [8.795, 5.875, 12.03], [4.436, 5.568, 5.559], [0.708, 10.421, 5.498], [0.724, 2.864, 9.598], [4.964, 9.688, 5.558], [10.241, 6.297, 6.353], [1.336, 2.779, 5.455], [7.853, 9.428, 12.451], [4.764, 5.274, 11.044], [8.957, 9.266, 13.644], [3.93, 2.335, 11.594], [9.875, 0.133, 10.555], [4.258, 6.823, 11.342], [9.66, 5.07, 9.74], [2.011, 4.146, 6.087], [0.317, 9.298, 10.472], [1.316, 8.785, 7.585], [4.153, 4.334, 8.039], [2.323, 2.35, 11.669], [5.995, 3.208, 6.03], [0.04, 7.7, 5.575], [4.352, 5.691, 7.18], [0.632, 6.71, 11.33], [2.219, 0.856, 18.227], [7.597, 3.036, 5.924], [9.241, 5.176, 5.686], [2.842, 10.304, 8.998], [0.82, 2.649, 11.195], [7.506, 6.557, 11.311], [9.753, 3.099, 7.396], [7.215, 7.975, 12.041], [5.626, 4.54, 5.165], [3.855, 8.33, 7.479], [4.02, 8.399, 5.85], [4.667, 7.1, 5.114], [5.421, 1.825, 5.426], [1.115, 1.322, 7.606], [4.666, 9.067, 12.861], [2.792, 3.655, 7.441], [5.012, 0.698, 7.776], [2.661, 8.774, 8.502], [3.067, 4.83, 5.045], [4.379, 3.889, 11.845], [8.626, 5.834, 8.741], [9.597, 0.549, 18.474], [5.809, 4.692, 21.839], [2.411, 1.152, 25.482], [6.168, 7.462, 16.808], [4.178, 8.556, 21.366], [4.519, 2.29, 16.843], [7.661, 7.55, 25.056], [2.409, 4.963, 23.96], [0.66, 7.551, 25.058], [0.661, 2.299, 25.058], [7.661, 6.076, 23.668], [7.691, 6.96, 18.705], [0.66, 8.801, 23.473], [0.94, 8.765, 19.119], [0.661, 0.828, 23.668], [5.912, 6.405, 25.482], [0.661, 3.551, 23.475], [0.563, 8.952, 21.237], [9.408, 8.844, 25.429], [9.357, 7.515, 20.896], [2.319, 7.529, 21.291], [5.017, 0.083, 14.962], [9.41, 1.152, 25.481], [9.916, 3.027, 19.713], [4.161, 7.549, 25.059], [7.66, 0.827, 23.667], [5.976, 0.746, 19.968], [5.91, 4.963, 23.96], [0.832, 0.454, 20.461], [2.405, -0.579, 21.88], [7.788, -0.016, 16.038], [7.213, 9.558, 19.621], [2.41, 6.403, 25.484], [7.941, 1.633, 20.509], [5.91, -0.286, 23.957], [9.41, 6.403, 25.483], [5.966, -0.457, 21.836], [4.109, 7.556, 19.414], [4.158, 3.549, 23.476], [0.722, 3.808, 21.226], [7.66, 8.8, 23.472], [3.078, 3.017, 18.155], [4.158, 8.799, 23.474], [8.775, 7.783, 16.108], [2.408, 8.844, 25.432], [2.41, -0.286, 23.958], [0.661, 6.078, 23.669], [9.41, -0.285, 23.956], [5.91, 1.154, 25.482], [5.91, 3.595, 25.434], [5.063, 4.659, 14.547], [0.236, -0.596, 16.314], [7.66, 2.299, 25.058], [4.161, 0.827, 23.669], [5.776, 2.226, 21.42], [4.16, 6.076, 23.672], [7.658, 3.55, 23.475], [2.407, 3.594, 25.435], [7.418, 3.461, 21.403], [9.411, 4.964, 23.959], [9.08, 5.798, 19.778], [2.835, 1.94, 21.925], [7.658, 4.43, 19.731], [4.206, 3.525, 21.287], [5.931, 8.156, 18.668], [9.41, 3.593, 25.431], [8.975, 2.92, 17.107], [7.684, 8.726, 21.367], [5.911, 8.845, 25.431], [2.61, 6.222, 19.777], [5.963, 0.709, 16.535], [4.16, 2.299, 25.059], [6.01, 7.63, 21.002], [1.901, 6.438, 17.865], [5.159, 4.051, 16.108], [7.673, 6.514, 16.846], [8.777, 1.984, 18.8], [3.738, 4.566, 19.505], [9.394, -0.607, 21.866], [4.016, -0.3, 20.177], [9.594, 5.623, 17.743], [2.548, 0.93, 20.493], [0.75, 5.611, 15.41], [3.638, 4.602, 16.882], [2.47, 4.75, 21.782], [9.256, 2.723, 14.286], [8.292, 3.399, 15.48], [6.911, 1.682, 18.294], [4.497, 1.333, 12.732], [0.776, 5.304, 17.056], [1.873, 2.754, 19.892], [8.317, 5.151, 15.3], [9.338, 4.609, 21.765], [4.18, 2.013, 19.616], [6.477, 4.824, 17.024], [2.688, 8.948, 16.982], [1.256, 3.599, 17.34], [5.394, -0.484, 18.006], [9.07, 9.416, 15.46], [0.659, 5.401, 19.984], [1.423, 9.783, 17.677], [6.618, 2.614, 15.457]]}, "run_times": ["melt and quench of 2 cells with the learned potential PET-MAD, 64 runs (174 atoms): 2,381 to 6,620 s each on 4 vCPUs (AMD EPYC, Intel Xeon).", "r²SCAN relaxation, 127 runs (174 atoms): 99 to 1,526 s each on 16 vCPUs (AMD EPYC, Intel Xeon).", "HSE06 single point, 4 runs (174 atoms): 614 to 946 s each on 16 vCPUs (AMD EPYC, Intel Xeon)."]}